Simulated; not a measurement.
{"title": "HCl splitting its H–Cl bond, from starts over TiF and O, on fluorinated anatase TiO₂(101), with 5.2 terminal F and 5.2 bridging F per nm², at site 2", "sort": "a cation's further halogenation", "process": "chemical etching, by neutral molecules or atoms in a vacuum, with no ions, light or solvent", "equation": "*TiF + HCl(g) → *TiF–Cl + H (on 1 O), where Cl157 is shared with Ti139", "notation": "A star marks an atom that is bound to the rest of the solid, a dot a dangling bond, and (g) one molecule or atom in the gas. A cation is written with every halogen that touches it, shared ones included, and without its other anions, so that isn't its valence.", "surface": "fluorinated anatase TiO₂(101), with 5.2 terminal F and 5.2 bridging F per nm².", "molecules": ["HCl, hydrogen chloride"], "series": [{"series": "A molecule parts over two of the surface's atoms (the proton's relay: none; the surface: fluorinated anatase TiO₂(101), with 5.2 terminal F and 5.2 bridging F per nm²; the site: 2; the cation's halogens: F; the atoms to which its halves are drawn: Ti and O)", "what_changes": "the etchant", "here": "HCl"}, {"series": "A molecule parts over two of the surface's atoms (the etchant: HCl; the proton's relay: none; the cation's halogens: F; the atoms to which its halves are drawn: a cation and O)", "what_changes": "the surface and its site", "here": "fluorinated anatase TiO₂(101), with 5.2 terminal F and 5.2 bridging F per nm²; site 2, Ti and O"}], "method": {"slab": "The slab was cut from the bulk crystal, with 4 corrugated layers, of which the lowest is held. Some of the top layer's O were each exchanged for two F, at places that were sought with the learned potential PET-MAD and ranked in r²SCAN+rVV10. Its back has the same ending, which is held too. For this record DFT relaxed all but the 42 held atoms of the slab's 156 (Ti₄₈O₈₄F₂₄), in a periodic cell of 11.33 by 10.25 Å at 90° (1.16 nm²) that is 30 Å high. The cell's sides and the held atoms' places were set beforehand, with our DFT code, another plane-wave PAW code.", "dft": "Plane-wave PAW DFT in VASP 6.6.1, with a cutoff of 500 eV, the Γ point alone, Gaussian smearing of 0.01 eV and a dipole correction. Each gas is one molecule in a box, at the same cutoff. The PAW datasets are VASP's Cl_h, F_GW_new, H_GW, O_GW_new and Ti_sv_GW, whose projectors are applied in real space on slabs. Structures were converged on r²SCAN+rVV10's own forces, to 0.03 eV/Å unless a doubt says otherwise, by our optimiser, in which a learned potential only chooses the next point. Each energy is then a single point from a fresh start, with its total moment held at a whole number. Where a closed shell on a slab had orbitals that polarise easily, or a narrow gap, a start with opposed moments was tried too, and a triplet if that won, if the gap was narrow or, in r²SCAN+rVV10, if one atom had filled and empty levels close together. A molecule with a small gap was tried at other total moments. Other methods began from r²SCAN+rVV10's moments, and on a slab kept an open shell's total. The lowest state is given, and that search can miss a lower one. The values in HSE06-D3(BJ), rev-vdW-DF2 and RPBE are such single points on r²SCAN+rVV10's structures, and not those methods' own minima or saddles. RPBE has no dispersion term, so can put a state that dispersion binds, as it does a large adsorbed molecule, far too high. Short launches in RPBE start each run, seed its spins, and print the charges of r²SCAN+rVV10's orbitals, which they then hold still. Their energies and forces, of which VASP can warn, aren't used. HSE06's exact exchange is on VASP's coarser grid (PRECFOCK = Fast), which by an estimate puts about 1% of such cases off by 0.02 to 0.05 eV, or over 10% of a small value.", "search": "Paths were searched with the potential PET-MAD (PET-MAD-S 1.6, learned from r²SCAN without spin), with D3(BJ) added. From 5 choices of reacting atoms it relaxed 103 poses with the bonds half made, tried to climb from 11 of them to saddles, and drove the bonds from 10 other starts, and found 15 paths, repeats included. 4 of the lowest paths were then tried in DFT. The record gives one that runs downhill from the gas if there is one, and otherwise the lowest, preferring those without side reactions. Each saddle has a negative curvature in DFT, and was followed down on both sides. A lower path, or another reaction altogether, may exist. Any barrier between the gas and the path's start wasn't searched for in DFT. Beside those counts, a second search from 27 new starts, with another learned potential, offered DFT two further paths. The path that is given came from it.", "zero_point_terms": "They are harmonic, from the vibrations of 11 atoms at and around the reacting bonds, with all the others held. DFT's are from central differences of 0.03 Å, which soften the turning of an X–H, so that a free H₂'s or HF's reads up to about 200i cm⁻¹. "}, "known_errors": ["This sort of step hasn't been checked against measurements. Where 17 saddles from the same search were set against experiments, mostly for small molecules on silicon and metals, r²SCAN+rVV10's energy from the gas was off by 0.38 eV on average (70% of their mean size), and too low in 16. These checks, and any counts of repeated searches, are from calculations in our DFT code, another code. The quickest 26 of 28 steps that were searched afresh in both codes had the same sort of outcome, though in one a search found only a part of the path. Their r²SCAN+rVV10 barriers and other energies differed by a mean 0.018 eV (under 2%), and by at most 0.05 eV but for two reaction energies (0.13 and 0.28 eV), whose searches probably found different products. The other 2 weren't compared.", "In a random 44 steps with a whole barrier, a harder search from another seed moved that by a mean 0.04 eV (3%), and lowered no highest saddle by over 0.05 eV, but in two it found only a barrier 0.3 or 0.5 eV (5 or 48%) higher. Of eight with a partial or stray path, it lowered one by 1.05 eV (75% of those barriers' mean). Of 11 with no barrier, it gave a saddle in one. ", "Energies are electronic ones, extrapolated to no smearing, with no zero-point, thermal or entropy terms and no spin–orbit coupling. They hold for this slab and coverage, and the slab's size wasn't varied for this case."], "doubts": ["Some of these results are doubtful; see the notes after them."], "reacting_bonds": {"mechanism_searched": "The molecule's Cl goes to Ti. Its H is drawn towards O, but may end elsewhere.", "site_and_mechanism": "over two bonded atoms", "bonds_to_form": ["Ti121–Cl157"], "bonds_to_break": ["Cl157–H158"], "pairs_that_the_search_drew_together": ["O138–H158"], "bonds_free_to_break_or_stay": ["Ti121–O138"]}, "outcome": "One saddle was found on the path.", "values": [{"quantity": "barrier", "definition": "The energy of the saddle less that of the adsorbed complex. The path itself starts 0.06 eV above the latter, and no barrier between those two was calculated.", "eV": {"r²SCAN+rVV10": 1.97, "HSE06-D3(BJ)": 2.24, "rev-vdW-DF2": 1.96, "RPBE": 2.45}, "agreement": "The slab's 3 methods with dispersion span 0.28 eV, or 14% of r²SCAN+rVV10's value.", "zero_point_term_to_add_eV": {"r²SCAN+rVV10": -0.02}}, {"quantity": "saddle's energy from the gas", "definition": "The energy of the saddle less that of the reactants apart. It's negative where the saddle lies below the gas's level.", "eV": {"r²SCAN+rVV10": 1.76, "HSE06-D3(BJ)": 2.01, "rev-vdW-DF2": 1.78, "RPBE": 2.53}, "agreement": "The slab's 3 methods with dispersion agree on the sign, and span 0.25 eV, or 14% of r²SCAN+rVV10's value. RPBE, without dispersion, has the same sign as r²SCAN+rVV10.", "zero_point_term_to_add_eV": {"r²SCAN+rVV10": 0.02}}, {"quantity": "reverse barrier", "definition": "The energy of the saddle less that of the path's end.", "eV": {"r²SCAN+rVV10": 0.73, "HSE06-D3(BJ)": 0.82, "rev-vdW-DF2": 0.62, "RPBE": 0.47}, "agreement": "The slab's 3 methods with dispersion span 0.20 eV, or 27% of r²SCAN+rVV10's value.", "zero_point_term_to_add_eV": {"r²SCAN+rVV10": -0.16}}, {"quantity": "largest rise", "definition": "Each method's own largest rise from one state to a later one, between the reactants and the products, among the states that it calculated. In r²SCAN+rVV10 it's from the adsorbed complex to the saddle.", "eV": {"r²SCAN+rVV10": 1.97, "HSE06-D3(BJ)": 2.24, "rev-vdW-DF2": 1.96, "RPBE": 2.53}, "agreement": "The slab's 3 methods with dispersion span 0.28 eV, or 14% of r²SCAN+rVV10's value.", "zero_point_term_to_add_eV": {"r²SCAN+rVV10": -0.02}}, {"quantity": "adsorption energy", "definition": "The energy of the adsorbed complex less that of the reactants apart. It's negative where the gas binds, before it reacts. Only places near the reacting sites were searched.", "eV": {"r²SCAN+rVV10": -0.22, "HSE06-D3(BJ)": -0.24, "rev-vdW-DF2": -0.18, "RPBE": 0.08}, "agreement": "The slab's 3 methods with dispersion agree on the sign, and span 0.06 eV, or 27% of r²SCAN+rVV10's value. RPBE, without dispersion, has the opposite sign to r²SCAN+rVV10.", "zero_point_term_to_add_eV": {"r²SCAN+rVV10": 0.03}}, {"quantity": "reaction energy", "definition": "The energy of the path's end less that of the reactants apart. It's negative where the step releases energy. The product is the minimum in which this path ends, and may not be the lowest.", "eV": {"r²SCAN+rVV10": 1.03, "HSE06-D3(BJ)": 1.18, "rev-vdW-DF2": 1.16, "RPBE": 2.05}, "agreement": "The slab's 3 methods with dispersion agree on the sign, and span 0.15 eV, or 15% of r²SCAN+rVV10's value. RPBE, without dispersion, has the same sign as r²SCAN+rVV10.", "zero_point_term_to_add_eV": {"r²SCAN+rVV10": 0.18}}], "rate_constants": {"about": "log₁₀ of rates in s⁻¹ over one saddle at one site, by harmonic transition-state theory. Each takes its method's energies, and r²SCAN+rVV10's quantum vibrations of the atoms that the zero-point terms cover, with those under 50 cm⁻¹ raised to that. The spread is that of the methods with dispersion. It isn't the whole error, since tunnelling, other paths, anharmonic motion and the other atoms' entropy are left out. None is given where a barrier is too low for the theory, or from a molecule that the method binds by under 3kT. They haven't been checked against measurements, and aren't rates of growth or etching.", "tables": [{"of": "From the gas over the saddle. It's for a free site and an ideal gas at 1 Torr, and holds while adsorbed molecules mostly desorb again. None is given where they would mostly fill the site.", "rates": [{"celsius": 25, "log10_per_second": {"r²SCAN+rVV10": -27.7, "HSE06-D3(BJ)": -31.9, "rev-vdW-DF2": -28.1, "RPBE": -40.7}, "spread_in_decades": 4.2}, {"celsius": 250, "log10_per_second": {"r²SCAN+rVV10": -14.9, "HSE06-D3(BJ)": -17.3, "rev-vdW-DF2": -15.1, "RPBE": -22.3}, "spread_in_decades": 2.4}, {"celsius": 600, "log10_per_second": {"r²SCAN+rVV10": -8.0, "HSE06-D3(BJ)": -9.5, "rev-vdW-DF2": -8.2, "RPBE": -12.5}, "spread_in_decades": 1.5}]}, {"of": "From the adsorbed complex over the saddle. The molecule can desorb instead, so this doesn't rank gases by how readily they react.", "rates": [{"celsius": 25, "log10_per_second": {"r²SCAN+rVV10": -21.8, "HSE06-D3(BJ)": -26.3, "rev-vdW-DF2": -21.5, "RPBE": null}, "spread_in_decades": 4.8}, {"celsius": 250, "log10_per_second": {"r²SCAN+rVV10": -7.8, "HSE06-D3(BJ)": -10.4, "rev-vdW-DF2": -7.6, "RPBE": null}, "spread_in_decades": 2.8}]}, {"of": "Backwards from the path's end over the saddle.", "rates": [{"celsius": 25, "log10_per_second": {"r²SCAN+rVV10": 3.3, "HSE06-D3(BJ)": 1.7, "rev-vdW-DF2": 5.1, "RPBE": 7.6}, "spread_in_decades": 3.4}, {"celsius": 250, "log10_per_second": {"r²SCAN+rVV10": 7.6, "HSE06-D3(BJ)": 6.7, "rev-vdW-DF2": 8.6, "RPBE": 10.0}, "spread_in_decades": 1.9}, {"celsius": 600, "log10_per_second": {"r²SCAN+rVV10": 9.9, "HSE06-D3(BJ)": 9.4, "rev-vdW-DF2": 10.5, "RPBE": 11.4}, "spread_in_decades": 1.1}]}]}, "notes": ["A separate search over sites and conformers found no product of this equation alone that lies more than 0.05 eV below this path's."], "states": {"about": "All of these are r²SCAN+rVV10's, unless a key names another method. An atom's number is its place in the cell, and a bonded neighbour is any atom within about 1.3 times the sum of the covalent radii, which at a saddle can be a mere contact. Energies count from the surface before the step, with any arriving gas far away. An imaginary wavenumber is from DFT's curvature along a direction that the optimiser's model gave, so its size is roughly a lower limit. Stiff vibrations are the harmonic ones above 1300 cm⁻¹, of the atoms around the reacting bonds alone. A slab's gap and edges are those of the whole thin slab at its k-points, surface states and underside included, so they aren't the material's own. Where a molecule has no bound empty level, its LUMO is a state of its box. The dipole is the whole cell's, and is positive where its positive end is on top. Bader's charges are from VASP's smooth valence density, in basins that critic2 found, and in tests lay up to 0.23 e from those of our DFT code (about 6% of Si's, and 10% of H's). ", "in_order": [{"state": "the surface before the step", "is": "a minimum", "lengths_Å": {"Ti121–O138": 2.0}, "bonded_neighbours_Å": {"Ti121": "O110 1.86, O128 1.93, O131 1.93, O119 1.96, O138 2.00, F148 1.98", "O138": "Ti144 1.93, Ti140 1.93, Ti121 2.00"}, "bader_charges_e": {"Ti121": 2.37, "O138": -1.17}, "gap_eV": {"r²SCAN+rVV10": 2.93, "HSE06-D3(BJ)": 4.07}, "band_edges_from_the_vacuum_eV": {"r²SCAN+rVV10": {"highest_filled": -9.69, "lowest_empty": -6.76}, "HSE06-D3(BJ)": {"highest_filled": -10.55, "lowest_empty": -6.48}}, "dipole_e_Å": -0.01}, {"state": "the arriving gas", "is": "a molecule of HCl", "lengths_Å": {"Cl157–H158": 1.28}, "stiff_vibrations_per_cm": [2979], "bonded_neighbours_Å": {"Cl157": "H158 1.28", "H158": "Cl157 1.28"}, "bader_charges_e": {"Cl157": -0.3, "H158": 0.3}, "homo_lumo_gap_eV": {"r²SCAN+rVV10": 7.79, "HSE06-D3(BJ)": 8.3}}, {"state": "the adsorbed complex", "is": "a minimum off the path, the lowest that was found with the gas whole, which may lie at another site", "energy_eV": -0.22, "lengths_Å": {"Cl157–H158": 1.28, "H158–F156": 2.06, "Cl157–F156": 3.29}, "stiff_vibrations_per_cm": [2910], "bonded_neighbours_Å": {"F156": "Ti144 1.76", "Cl157": "H158 1.28", "H158": "Cl157 1.28"}, "bader_charges_e": {"F156": -0.59, "Cl157": -0.3, "H158": 0.32, "sum over the atoms from the gas": 0.02}, "gap_eV": {"r²SCAN+rVV10": 1.64, "HSE06-D3(BJ)": 2.63}, "dipole_e_Å": -0.08}, {"state": "the path's start", "is": "a minimum", "energy_eV": -0.16, "lengths_Å": {"Ti121–Cl157": 4.82, "Cl157–H158": 1.28, "O138–H158": 3.8, "Ti121–O138": 2.0}}, {"state": "the saddle", "is": "a saddle", "energy_eV": 1.76, "lengths_Å": {"Ti121–Cl157": 3.04, "Cl157–H158": 1.61, "O138–H158": 1.25, "Ti121–O138": 2.07}, "angles_deg": {"H158–Cl157–Ti121": 49, "O138–Ti121–Cl157": 63}, "imaginary_wavenumber_per_cm": 1015, "bonded_neighbours_Å": {"Ti121": "O110 1.83, O119 1.89, O131 1.98, O128 1.99, O138 2.07, F148 2.04", "O138": "H158 1.25, Ti140 2.05, Ti121 2.07, Ti144 2.09", "Cl157": "H158 1.61, Ti139 2.91", "H158": "O138 1.25, Cl157 1.61"}, "bader_charges_e": {"Ti121": 2.33, "O138": -1.23, "Cl157": -0.52, "H158": 0.51, "sum over the atoms from the gas": -0.01}, "gap_eV": {"r²SCAN+rVV10": 1.83, "HSE06-D3(BJ)": 2.83}, "dipole_e_Å": -0.06, "other_bonds_since_the_reactants": "Ti139–Cl157 formed"}, {"state": "the path's end", "is": "a minimum", "energy_eV": 1.03, "lengths_Å": {"Ti121–Cl157": 2.75, "Cl157–H158": 2.89, "O138–H158": 0.98, "Ti121–O138": 2.19}, "stiff_vibrations_per_cm": [3593], "bonded_neighbours_Å": {"Ti121": "O119 1.86, O110 1.92, O131 2.00, O128 2.01, O138 2.19, F148 2.00, Cl157 2.75", "O138": "H158 0.98, Ti140 2.09, Ti144 2.09, Ti121 2.19", "Cl157": "Ti139 2.41, Ti121 2.75", "H158": "O138 0.98"}, "bader_charges_e": {"Ti121": 2.33, "O138": -1.34, "Cl157": -0.54, "H158": 0.71, "sum over the atoms from the gas": 0.17}, "gap_eV": {"r²SCAN+rVV10": 2.1, "HSE06-D3(BJ)": 3.15}, "dipole_e_Å": 0.04, "other_bonds_since_the_reactants": "Ti139–Cl157 formed"}]}, "structures": {"about": "Positions in Å of the reacting groups and the atoms that hold them, with the vacuum along +z. The minima and saddles are r²SCAN+rVV10's. The slab is periodic in its plane, so two bonded atoms may be printed a cell apart.", "the path's start": "O110 5.64 4.35 16.43; O119 5.65 2.19 17.60; Ti121 5.64 4.03 18.26; O128 3.76 4.36 18.51; O131 7.53 4.37 18.51; O138 5.65 5.88 19.03; Ti139 5.65 1.03 19.34; Ti140 3.76 6.16 19.33; Ti144 7.53 6.16 19.31; F148 5.65 2.93 19.90; Cl157 5.86 3.65 23.06; H158 6.48 4.62 22.51", "the saddle": "O110 5.71 4.35 16.43; O119 5.48 2.21 17.63; Ti121 5.70 3.98 18.23; O128 3.78 4.50 18.34; O131 7.57 4.63 18.28; O138 5.62 5.55 19.59; Ti139 5.72 1.14 19.45; Ti140 3.71 6.23 19.31; Ti144 7.60 6.17 19.41; F148 6.72 2.82 19.56; Cl157 4.60 3.34 20.99; H158 5.30 4.67 20.42", "the path's end": "O110 5.68 4.33 16.49; O119 5.52 2.20 17.68; Ti121 5.69 3.92 18.36; O128 3.78 4.54 18.35; O131 7.56 4.63 18.29; O138 5.66 5.77 19.52; Ti139 5.69 1.15 19.54; Ti140 3.64 6.24 19.26; Ti144 7.69 6.26 19.29; F148 6.80 2.84 19.64; Cl157 4.47 2.93 20.62; H158 5.65 5.56 20.47"}, "notes_on_the_results": {"doubts": ["Another proposed path, which might be lower, came to nothing in DFT. A fragment took another site first."]}, "run_times": ["search for the step's paths with the learned potential PET-MAD and D3(BJ) (158 atoms): 6,762 s on 16 vCPUs (AMD EPYC).", "starts for a second search with the learned potential PET-MAD and D3(BJ) (158 atoms): 569 s on 8 vCPUs (AMD EPYC).", "searches for saddles and their ends with a learned potential, and not DFT (158 atoms): 77 s on one shared H100.", "single points on a second search's paths with the learned potential PET-MAD and D3(BJ) (158 atoms): 269 s on 4 vCPUs (AMD EPYC).", "r²SCAN+rVV10 relaxation in VASP, with the learned potential PET-MAD choosing the steps, 7 runs (156 to 158 atoms): 476 to 4,599 s each on 32 vCPUs (AMD EPYC).", "r²SCAN+rVV10 single point in VASP, after a rough start in RPBE, 10 runs (156 to 158 atoms): 464 to 844 s each on 32 vCPUs (AMD EPYC, Intel Xeon).", "r²SCAN+rVV10 relaxation of a molecule in VASP, with the learned potential PET-MAD choosing the steps (2 atoms): 57 s on 8 vCPUs (AMD EPYC).", "r²SCAN+rVV10 single point of a molecule in VASP, after a rough start in RPBE (2 atoms): 91 s on 8 vCPUs (AMD EPYC).", "r²SCAN+rVV10 search for saddles and their ends in VASP, with the learned potential PET-MAD choosing the steps (158 atoms): 22,929 s on 32 vCPUs (AMD EPYC).", "search for the lowest product with the learned potential PET-MAD and D3(BJ) (158 atoms): 504 s on 16 vCPUs (Intel Xeon).", "rev-vdW-DF2 single point of a molecule in VASP, after a rough start in RPBE (2 atoms): 48 s on 8 vCPUs (AMD EPYC).", "RPBE single point of a molecule in VASP, after a rough start in RPBE (2 atoms): 26 s on 8 vCPUs (AMD EPYC).", "HSE06-D3(BJ) single point of a molecule in VASP, after a rough start in RPBE (2 atoms): 37 s on 8 vCPUs (AMD EPYC).", "rev-vdW-DF2 single point in VASP, after a rough start in RPBE, 4 runs (156 to 158 atoms): 556 to 792 s each on 16 vCPUs (AMD EPYC, Intel Xeon).", "RPBE single point in VASP, after a rough start in RPBE, 4 runs (156 to 158 atoms): 555 to 779 s each on 16 vCPUs (AMD EPYC, Intel Xeon).", "HSE06-D3(BJ) single point in VASP, after a rough start in RPBE, 4 runs (156 to 158 atoms): 3,180 to 4,354 s each on 32 vCPUs (AMD EPYC, Intel Xeon).", "r²SCAN+rVV10 force constants by finite differences in VASP, 4 runs (156 to 158 atoms): 15,291 to 34,742 s each on 32 vCPUs (AMD EPYC, Intel Xeon).", "r²SCAN+rVV10 force constants by finite differences in VASP (2 atoms): 359 s on 8 vCPUs (AMD EPYC)."]}